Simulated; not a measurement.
{"material": "amorphous SiO₂/largely crystalline HfO₂ with an oxide layer of 75% P and 25% Pa", "family": "dipole layers between amorphous silica and largely crystalline hafnia", "design": {"dopant": "P", "codopant": "Pa", "share": 25}, "added_cations_1e14_per_cm2": {"P": 5.44, "Pa": 1.81}, "method": "Learned potentials made this structure. NEP89 quenched the two films, and PET-MAD relaxed them, and then, with every mass set to 25 u, melted the middle of the stack at 5000 K, held it at 3200 K for 4.5 ps, cooled it to 1400 K in 9 ps and then to 100 K, and relaxed it. r²SCAN at 500 eV (PAW, Γ point, dipole correction) then relaxed it for up to 12 steps, towards 0.12 eV/Å. Atoms tagged 0 stayed where the potentials put them, and those tagged 2 moved as one body. The undoped stacks' and crystalline oxides' values were calculated beforehand in the DFT code, with the same PAW files. A threshold shift is the vacuum step of a blank, which is the same stack with a layer of HfO₂, less this stack's. In trials with P alone, no chain of bonds joined the silica to the hafnia in 3 of 16 cells. The shift of such a cell is that of two separate faces with the oxide between them, and not of a bonded gate stack.", "check_against_measurements": "This method missed its check: for six elements, differences between mean shifts were 0.32 V off, where 0.25 was allowed and predicting no change gives 0.44. That supports a large change's direction, and not its size. The other quantities are unchecked. No measured shift was compared for P. No measured shift was compared for Pa.", "limits": "There is no silicon channel, gate metal or fixed charge, and the layer was put at the interface by hand. The potentials have no explicit long-range electrostatics. PET-MAD's energies favour large dipoles more than r²SCAN's do, so it probably exaggerates differences between layers. The slab's free faces can set its gap. The melt's height is fixed by an assumed volume for each oxide, which the added thickness mostly repeats.", "note": "This is one small glass. Its step scatters from glass to glass by 0.6 to 1.2 V, depending on the layer, so only the mean of many is a prediction. A state's shares are as the DFT code divides it among the atoms, and another division would give other shares.", "zero_of_the_shifts": "The blank only adds HfO₂ to HfO₂, which should shift nothing, yet its vacuum step lies 0.26 ± 0.05 V from that of the stack with no layer, for an unknown cause. So the zero of these shifts is unsure by about that much, and those from the blank were mostly more negative than the measured ones.", "threshold_shift_of_all_cells_V": {"mean": -0.594, "standard_error": 0.094, "cells": 126, "mean_from_the_stack_with_no_layer": -0.326}, "r2SCAN": {"vacuum_step_hafnia_less_silica_eV": -0.827, "slab_gap_eV": 2.896, "highest_filled_state_shares": {"O": 0.94, "Si": 0.0, "Hf": 0.05, "Pa": 0.0, "P": 0.0}, "lowest_empty_state_shares": {"O": 0.09, "Si": 0.0, "Hf": 0.0, "Pa": 0.9, "P": 0.0}, "threshold_shift_V": -1.117, "largest_force_left_eV_per_angstrom": 0.098, "dopants": {"P": {"effective_coordination_number": 3.87, "oxygen_bond_angstrom": 1.535, "share_of_its_oxygens_on_Si": 0.17, "share_of_its_oxygens_on_Hf": 0.61}, "Pa": {"effective_coordination_number": 4.34, "oxygen_bond_angstrom": 2.115, "share_of_its_oxygens_on_Si": 0.2, "share_of_its_oxygens_on_Hf": 0.5}}, "Si_O_Si_bridges": 44, "oxygens_on_one_Si": 8, "O_O_bonds": 0}, "structure_from_the_learned_potentials": {"cell_angstrom": [10.5, 10.5, 30.0], "elements": "O O O O O Si Si O Si Si Si Si O O O O O O Si O O O Si O Si Si O Si Si O O O O O O Si O O O O Si O O O O Si Si Si O O O Si Si Si O O O O O O O Si O O O Si O O Si Si O O Hf Hf O Hf Hf O Hf O O O O O Hf O O O O Hf O O Hf Hf Hf Hf Hf O Hf O O Hf Hf O O O O O O O O Hf O O Hf O Hf O O O O O Hf O O Hf O O O O O Hf O O O O Hf O Hf O O O Hf O O O O O O O O O O O Pa P P P O Pa O O O O O O P O O P P O", "tags": "1110001010101101001111000100110001011100111010110101001111011100011100002121211222111211111221211111222121112222222222212111111221222111211212221111111111111111111111111111", "positions_angstrom": [[7.385, 0.506, 9.874], [1.334, 7.94, 9.641], [8.278, 0.1, 12.232], [3.056, 2.138, 5.186], [9.836, 2.84, 7.479], [6.588, 8.017, 8.436], [0.094, 5.449, 14.605], [6.633, 6.939, 7.231], [2.544, 9.027, 9.797], [5.746, 5.693, 6.743], [6.278, 3.691, 11.203], [9.728, 3.36, 5.924], [0.504, 6.766, 15.394], [3.456, 1.547, 13.384], [7.892, 8.933, 8.281], [2.795, 2.236, 10.994], [4.562, 0.267, 6.353], [6.863, 2.815, 7.419], [6.796, 6.891, 11.397], [0.579, 1.238, 12.147], [7.506, 2.643, 11.396], [6.537, 7.325, 9.872], [1.737, 2.535, 6.02], [1.404, 1.349, 7.096], [3.181, 6.99, 6.599], [1.806, 6.452, 9.219], [0.522, 5.616, 8.428], [4.098, 9.515, 7.22], [8.964, 9.186, 11.816], [3.852, 9.33, 12.993], [2.936, 9.624, 8.372], [5.341, 8.984, 8.109], [10.031, 4.957, 6.05], [2.0, 10.238, 10.704], [1.696, 6.51, 6.198], [1.527, 1.259, 10.794], [3.742, 8.321, 10.625], [2.993, 6.819, 12.694], [3.284, 7.019, 8.234], [5.412, 4.876, 8.105], [3.23, 0.023, 13.859], [0.588, 1.716, 9.579], [6.825, 5.237, 11.377], [1.871, 3.975, 6.788], [5.049, 3.388, 12.216], [6.883, 3.196, 5.824], [2.09, 5.536, 12.262], [3.549, 2.811, 12.339], [3.531, 8.483, 6.097], [2.696, 4.114, 12.746], [0.426, 2.668, 5.064], [4.036, 7.945, 12.175], [5.512, 3.273, 8.219], [0.095, 1.511, 8.051], [8.122, 7.782, 11.907], [8.99, 5.104, 14.533], [2.053, 5.596, 10.592], [0.675, 5.566, 13.055], [6.562, 4.777, 5.694], [6.001, 0.818, 12.508], [9.453, 9.452, 10.288], [8.549, 10.128, 9.099], [9.449, 0.382, 7.954], [4.343, 6.039, 6.019], [8.344, 2.953, 5.216], [7.198, 1.039, 11.438], [5.616, 3.118, 9.808], [5.542, 7.372, 12.299], [0.892, 5.282, 6.89], [4.426, 1.811, 5.977], [4.299, 2.592, 7.4], [5.72, 2.302, 5.129], [7.342, 1.807, 24.506], [0.159, 2.58, 20.912], [2.089, 0.663, 24.926], [0.461, 8.434, 20.749], [3.842, 1.814, 24.506], [5.565, 6.819, 21.539], [7.458, 6.854, 20.867], [2.086, 5.917, 24.934], [0.339, 3.067, 22.927], [9.089, 8.357, 24.875], [9.576, 4.345, 21.248], [2.158, 9.486, 21.249], [3.454, 3.07, 20.658], [5.594, 0.663, 24.929], [5.049, 4.226, 20.919], [7.042, 8.108, 19.494], [1.911, 1.583, 20.766], [5.385, 5.0, 19.071], [5.469, 3.737, 17.459], [0.337, 5.592, 23.119], [3.837, 7.067, 24.503], [3.82, 7.463, 20.969], [9.09, 9.724, 23.397], [1.547, 4.048, 17.537], [5.51, 8.255, 18.282], [3.107, 4.056, 18.903], [0.311, 7.9, 17.034], [7.198, 5.31, 19.748], [9.087, 5.915, 24.936], [0.339, 1.81, 24.506], [5.591, 9.728, 23.4], [8.9, 1.596, 21.137], [5.589, 5.919, 24.933], [1.818, 6.838, 20.852], [9.964, 1.054, 14.315], [1.819, 4.231, 21.32], [7.342, 0.342, 23.108], [5.589, 3.105, 24.88], [9.09, 3.102, 24.889], [2.088, 9.731, 23.397], [2.086, 8.358, 24.869], [0.338, 8.318, 22.916], [7.34, 7.064, 24.506], [0.338, 0.345, 23.111], [9.089, 4.474, 23.414], [7.349, 3.065, 22.927], [5.586, 8.359, 24.875], [0.804, 5.886, 18.057], [3.84, 8.319, 22.917], [8.342, 4.033, 16.868], [9.263, 2.859, 15.547], [5.238, 4.55, 15.153], [9.26, 9.697, 21.03], [3.061, 0.089, 19.673], [8.005, 1.359, 16.221], [7.344, 8.314, 22.919], [3.838, 5.591, 23.12], [3.804, 10.242, 15.362], [3.843, 0.345, 23.113], [5.589, 4.479, 23.411], [2.091, 3.104, 24.881], [8.749, 7.775, 16.534], [0.787, 8.534, 18.868], [2.0, 8.814, 16.343], [0.338, 7.066, 24.503], [4.489, 9.096, 20.079], [0.454, 5.43, 20.199], [9.088, 0.658, 24.927], [9.6, 6.915, 20.642], [7.341, 5.591, 23.119], [2.086, 4.478, 23.41], [3.841, 3.067, 22.924], [6.248, 6.378, 17.506], [8.033, 9.504, 14.707], [0.556, 4.133, 15.525], [10.274, 9.378, 12.824], [5.137, 2.1, 15.614], [7.495, 0.254, 19.415], [10.222, 10.036, 17.006], [6.868, 7.373, 14.987], [7.752, 2.742, 14.183], [10.045, 0.836, 19.214], [7.191, 5.434, 15.906], [7.6, 8.506, 15.77], [3.473, 9.12, 16.448], [4.702, 3.475, 16.129], [4.351, 7.912, 16.344], [6.836, 0.971, 14.663], [1.745, 0.651, 18.164], [3.909, 9.763, 17.794], [0.438, 3.573, 19.165], [3.185, 3.568, 16.29], [4.304, 6.709, 19.109], [1.617, 10.34, 13.979], [0.282, 0.703, 17.764], [4.339, 1.473, 19.883], [6.654, 9.207, 16.748], [8.723, 0.422, 20.166], [0.281, 0.28, 13.349], [0.148, 2.056, 17.021]]}, "structure_after_r2SCAN": {"cell_angstrom": [10.5, 10.5, 30.0], "elements": "O O O O O Si Si O Si Si Si Si O O O O O O Si O O O Si O Si Si O Si Si O O O O O O Si O O O O Si O O O O Si Si Si O O O Si Si Si O O O O O O O Si O O O Si O O Si Si O O Hf Hf O Hf Hf O Hf O O O O O Hf O O O O Hf O O Hf Hf Hf Hf Hf O Hf O O Hf Hf O O O O O O O O Hf O O Hf O Hf O O O O O Hf O O Hf O O O O O Hf O O O O Hf O Hf O O O Hf O O O O O O O O O O O Pa P P P O Pa O O O O O O P O O P P O", "tags": "1110001010101101001111000100110001011100111010110101001111011100011100002121211222111211111221211111222121112222222222212111111221222111211212221111111111111111111111111111", "positions_angstrom": [[7.402, 0.486, 9.886], [1.357, 7.919, 9.66], [8.368, 0.113, 12.218], [3.056, 2.138, 5.186], [9.836, 2.84, 7.479], [6.588, 8.017, 8.436], [0.176, 5.393, 14.442], [6.633, 6.939, 7.231], [2.569, 9.009, 9.797], [5.746, 5.693, 6.743], [6.362, 3.69, 11.181], [9.728, 3.36, 5.924], [0.577, 6.736, 15.18], [3.544, 1.541, 13.304], [7.892, 8.933, 8.281], [2.899, 2.227, 10.907], [4.562, 0.267, 6.353], [6.863, 2.815, 7.419], [6.866, 6.897, 11.382], [0.683, 1.284, 12.109], [7.584, 2.638, 11.373], [6.567, 7.317, 9.862], [1.737, 2.535, 6.02], [1.404, 1.349, 7.096], [3.181, 6.99, 6.599], [1.834, 6.444, 9.197], [0.522, 5.616, 8.428], [4.098, 9.515, 7.22], [9.042, 9.194, 11.798], [3.864, 9.314, 12.899], [2.936, 9.624, 8.372], [5.341, 8.984, 8.109], [10.031, 4.957, 6.05], [2.048, 10.234, 10.693], [1.696, 6.51, 6.198], [1.609, 1.269, 10.748], [3.791, 8.289, 10.571], [3.07, 6.77, 12.629], [3.284, 7.019, 8.234], [5.412, 4.876, 8.105], [3.312, 0.026, 13.778], [0.628, 1.718, 9.561], [6.9, 5.242, 11.356], [1.871, 3.975, 6.788], [5.124, 3.4, 12.174], [6.883, 3.196, 5.824], [2.17, 5.494, 12.175], [3.635, 2.798, 12.27], [3.531, 8.483, 6.097], [2.763, 4.083, 12.686], [0.426, 2.668, 5.064], [4.088, 7.92, 12.121], [5.512, 3.273, 8.219], [0.095, 1.511, 8.051], [8.197, 7.787, 11.876], [9.089, 4.982, 14.403], [2.156, 5.551, 10.516], [0.72, 5.513, 12.887], [6.562, 4.777, 5.694], [6.08, 0.79, 12.519], [9.496, 9.456, 10.258], [8.56, 10.12, 9.097], [9.449, 0.382, 7.954], [4.343, 6.039, 6.019], [8.344, 2.953, 5.216], [7.257, 1.036, 11.447], [5.681, 3.109, 9.795], [5.609, 7.396, 12.267], [0.892, 5.282, 6.89], [4.426, 1.811, 5.977], [4.299, 2.592, 7.4], [5.72, 2.302, 5.129], [7.352, 1.698, 24.265], [0.203, 2.481, 20.667], [2.099, 0.555, 24.684], [0.497, 8.351, 20.518], [3.851, 1.705, 24.265], [5.576, 6.694, 21.297], [7.506, 6.771, 20.704], [2.096, 5.808, 24.692], [0.348, 2.958, 22.686], [9.099, 8.248, 24.634], [9.622, 4.236, 20.994], [2.191, 9.389, 21.035], [3.519, 2.964, 20.466], [5.604, 0.554, 24.688], [5.113, 4.122, 20.751], [7.112, 8.037, 19.334], [1.969, 1.488, 20.552], [5.443, 4.936, 18.927], [5.609, 3.716, 17.268], [0.346, 5.484, 22.878], [3.847, 6.958, 24.262], [3.843, 7.38, 20.743], [9.1, 9.616, 23.156], [1.683, 3.995, 17.355], [5.618, 8.184, 18.114], [3.24, 4.006, 18.716], [0.462, 7.816, 16.869], [7.252, 5.229, 19.6], [9.097, 5.806, 24.695], [0.348, 1.701, 24.265], [5.6, 9.619, 23.16], [8.926, 1.509, 20.859], [5.599, 5.81, 24.692], [1.843, 6.743, 20.653], [10.012, 1.062, 14.217], [1.853, 4.122, 21.087], [7.351, 0.233, 22.867], [5.598, 2.997, 24.64], [9.1, 2.993, 24.648], [2.098, 9.622, 23.156], [2.096, 8.25, 24.628], [0.348, 8.21, 22.675], [7.35, 6.955, 24.264], [0.348, 0.236, 22.87], [9.098, 4.365, 23.173], [7.358, 2.956, 22.686], [5.595, 8.251, 24.634], [0.936, 5.836, 17.844], [3.85, 8.21, 22.676], [8.469, 4.023, 16.751], [9.39, 2.846, 15.432], [5.339, 4.411, 14.965], [9.295, 9.614, 20.756], [3.124, -0.004, 19.488], [8.181, 1.295, 16.174], [7.354, 8.205, 22.678], [3.848, 5.483, 22.879], [3.928, 10.215, 15.248], [3.852, 0.236, 22.872], [5.599, 4.371, 23.17], [2.101, 2.996, 24.64], [8.887, 7.676, 16.488], [0.985, 8.499, 18.672], [2.147, 8.702, 16.133], [0.347, 6.957, 24.262], [4.567, 9.026, 19.93], [0.5, 5.342, 19.99], [9.098, 0.55, 24.686], [9.644, 6.834, 20.382], [7.351, 5.482, 22.878], [2.096, 4.369, 23.169], [3.851, 2.958, 22.683], [6.366, 6.31, 17.333], [8.282, 9.402, 14.617], [0.697, 4.098, 15.36], [10.394, 9.398, 12.744], [5.277, 1.968, 15.545], [7.592, 0.171, 19.079], [10.374, 9.956, 16.777], [7.117, 7.256, 14.847], [7.781, 2.68, 14.18], [10.151, 0.755, 18.97], [7.238, 5.307, 15.772], [7.8, 8.398, 15.652], [3.606, 9.037, 16.267], [4.818, 3.362, 15.974], [4.509, 7.854, 16.114], [7.005, 0.854, 14.687], [1.878, 0.589, 17.931], [4.01, 9.647, 17.635], [0.547, 3.503, 18.93], [3.308, 3.441, 16.122], [4.37, 6.658, 18.876], [1.696, 10.392, 13.956], [0.416, 0.63, 17.537], [4.407, 1.384, 19.676], [6.798, 9.137, 16.55], [8.784, 0.341, 19.882], [0.376, 0.3, 13.285], [0.29, 1.991, 16.806]]}, "run_times": ["melt and quench of 2 cells with the learned potential PET-MAD, 64 runs (172 atoms): 2,131 to 17,304 s each on 4 vCPUs (AMD EPYC, Intel Xeon).", "r²SCAN relaxation, 128 runs (172 atoms): 285 to 2,963 s each on 16 vCPUs (AMD EPYC, Intel Xeon).", "HSE06 single point, 4 runs (172 atoms): 396 to 627 s each on 16 vCPUs (AMD EPYC)."]}